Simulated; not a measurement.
{"formula": "La5AuSe8", "space_group": "I-4", "property": "band gap", "method": {"name": "HSE06, without phonons or spin–orbit coupling, but for the values that name the coupling", "program": "dft", "known_error": "In our tests on 150 semiconductors to which it gave 1 to 4 eV, HSE06 missed the measured gap by 0.3 eV on average, and was up to about 1 eV too narrow in ionic ones."}, "notes": ["HSE06's band edges were sought on its k-mesh, at points where the ground state's bands lie at or near their edges, and where its own levels pointed to a narrower gap. So a place that symmetry doesn't fix is usually taken from those bands, and is only rough.", "The change that spin–orbit coupling makes to the gap is from HSE06 made self-consistent with it.", "In our tests on 16 gaps under 4 eV, HSE06 with the coupling was 0.2 eV narrower than measured on average, and it can be 1 eV narrower in an ionic crystal.", "Coordinates of k are in the reciprocal axes of the conventional cell."], "structure": {"cell": {"a": 8.951, "c": 9.176}, "sites": [["La", "2a", 0, 0, 0], ["La", "8g", 0.1308, 0.251, 0.6148], ["Au", "2c", 0, 0.5, 0.25], ["Se", "8g", 0.0632, 0.1876, 0.2927], ["Se", "8g", 0.0802, 0.3169, 0.9303]], "relaxed_in": "r²SCAN+rVV10", "starting_structure": "a calculated one from the Alexandria database"}, "values": {"band_gap_eV": 1.52, "gap_type": "indirect", "valence_top_at": "zone-boundary point k = (0.5, 0.5, 0)", "conduction_bottom_at": "near k = (0, 0, 0.4)", "least_direct_gap_eV": 2.11, "least_direct_gap_at": "near k = (0.29, 0.31, 0.05)", "band_gap_with_spin_orbit_eV": 1.47, "least_direct_gap_with_spin_orbit_eV": 2.05}, "ground_state": {"method": "r²SCAN+rVV10", "program": "dft", "energy_above_hull_meV_per_atom": 87, "band_gap_eV": 1.04, "band_gap_with_spin_orbit_eV": 0.99, "magnetic_order": "none"}, "run_times": {"this_property": ["HSE06 single point with band energies, 2 runs (14 atoms): 29 s (16 k-points, bands at 3 k-points) and 74 s (45 k-points, bands at 6 k-points) on 16 vCPUs (AMD EPYC).", "HSE06+SOC single point with band energies (14 atoms, 16 k-points, bands at 3 k-points): 3.1 min on 32 vCPUs (Intel Xeon).", "Together these used 2.1 vCPU-hours."]}}